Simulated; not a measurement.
{"material": "GdB₂ on AlN(000-1)", "family": "contacts to nitride semiconductors", "design": {"semiconductor": "AlN", "face": "(000-1)", "contact": "GdB2"}, "name": "GdB₂ on AlN(000-1)", "semiconductor": "AlN", "semiconductor_face": "(000-1)", "contact": "GdB2", "contact_structure": "relaxed from COD 1510702", "contact_space_group": "P6/mmm", "spin": "none, so any magnetic order is left out", "terminating_element": null, "segregated_element": null, "method": "Periodic cells of alternating semiconductor and contact, each with two interfaces and its own orientation of the contact, which takes the strain. The learned potential PET-MAD chose each cell's endings and arrangement. Our DFT code then relaxed all but the semiconductor's middle in r²SCAN (PAW, 480 eV). A barrier joins r²SCAN's Fermi level to the bulk's HSE06 band edges through the electrostatic potential in that middle, with spin–orbit coupling in the valence edge. It is the named face's, and the interface energy is the mean of that face's and the opposite one's. The interface energy is against the bulk semiconductor and the strained contact, whose strain energy is the learned potential's, at the chemical potentials given, which are in the middle of any range that is left free, and against the pure element for any added atoms. That with no reservoir has each cell at the potentials that favour it least, of those that the two crystals allow. A relaxation has settled once its forces are under 0.12 eV/Å and the next step promises under 0.03 eV, or once they are under 0.35 eV/Å and two steps have gained under 0.03 eV.", "check_against_measurements": {"summary": "This method failed its comparison with measurements on such contacts. Against published electron barriers of 13 contacts on GaN and AlN, it was 1.16 eV off (root mean square), though studies of n-type and p-type layers differ by more than that among themselves. Within one study, the difference between two contacts was 1.00 eV off, which is worse than the 0.42 eV of predicting none. AlGaN₂, BN, most compounds and interface energies are unchecked. That comparison came before the search was made to favour stoichiometric faces, and a rerun of most of its cases was still worse than predicting none. The calculated gaps of GaN and AlN are 3.15 and 5.61 eV, against a measured 3.43 (Liu et al., MRS Proceedings) and 6.02 (Physical Review B 82, 075208, 2010). So these values are this method's, and aren't known to be a real contact's.", "properties": {}}, "known_limit": "Where our DFT code holds a lanthanide's 4f shell in the core, it uses pslibrary's PAW files with an added f projector. That projector was set by agreement with VASP, so a repeat in VASP isn't wholly independent.", "notes": ["on this polar face the barrier is rough, as the potential's slope in the semiconductor's middle is followed in a straight line to the face", "the 4f electrons of Gd are held in the core, as for a trivalent atom", "every interface is clean and at 0 K; the search lets the outer 3 to 4 Å of each crystal mix, which for a reactive metal can take up most or all of the contact, as that may be only 11 Å thick", "the search is short and can miss the lowest arrangement, and the barriers have no image lowering or band bending", "the k-mesh is shifted to leave out the zone's centre, so states at a band's very edge aren't sampled; a negative barrier means that the Fermi level lies in the band, and its size is rough", "VASP supplied the band edges' small steps from the k-mesh to the true extrema, and the spin–orbit shift", "the learned potential was given Y in place of Gd", "in choosing the cells, any more or less N than a stoichiometric face has was priced at whichever end of the semiconductor's range of chemical potentials favours it least", "the search could add or remove outer atoms, so the element that meets the contact needn't be the one that usually ends this face"], "electron_barrier_eV": 2.32, "hole_barrier_eV": 3.28, "hse06_band_gap_eV": 5.61, "interface_energy_J_per_m2": 1.6, "interface_energy_with_no_reservoir_J_per_m2": 1.88, "values_are": "means over the cells", "cells_without_a_result": 0, "barrier_standard_error_eV": 0.19, "barrier_standard_error_is": "from the 0.27 eV by which such a contact's cells usually scatter", "chemical_potentials_against_the_elements_eV": {"Al": -1.63, "N": -1.63, "Gd": -0.86, "B": -0.43}, "cells": [{"contact_face": "(10-10)", "contact_strains_percent": [4.7, -2.4], "area_angstrom2": 66.8, "formula": "Al72B45Gd26N72", "electron_barrier_eV": 2.28, "hole_barrier_eV": 3.33, "interface_energy_J_per_m2": 1.55, "rough_electron_barrier_at_the_opposite_face_eV": 2.76, "k_mesh": [6, 2, 1], "largest_force_eV_per_angstrom": 0.06, "relaxation_settled": true, "thickest_mixed_layer_angstrom": 0.0, "contact_atoms": 71, "contact_atoms_over_3.6_angstrom_from_the_semiconductors": 55, "structure_from_the_learned_potential": {"lattice_angstrom": [[4.659, 2.69, 0.0], [-6.212, 10.759, 0.0], [-3.131, 0.696, 37.146]], "species": ["B", "B", "B", "B", "B", "B", "B", "B", "B", "B", "Gd", "Gd", "Gd", "Gd", "Gd", "B", "B", "B", "B", "B", "Al", "Al", "Al", "Al", "Al", "Al", "Al", "Al", "N", "N", "N", "N", "N", "N", "N", "N", "Al", "Al", "Al", "Al", "Al", "Al", "Al", "Al", "N", "N", "N", "N", "N", "N", "N", "N", "Al", "Al", "Al", "Al", "Al", "Al", "Al", "Al", "N", "N", "N", "N", "N", "N", "N", "N", "Al", "Al", "Al", "Al", "Al", "Al", "Al", "Al", "N", "N", "N", "N", "N", "N", "N", "N", "Al", "Al", "Al", "Al", "Al", "Al", "Al", "Al", "N", "N", "N", "N", "N", "N", "N", "N", "Al", "Al", "Al", "Al", "Al", "Al", "Al", "Al", "N", "N", "N", "N", "N", "N", "N", "N", "Al", "Al", "Al", "Al", "Al", "Al", "Al", "Al", "N", "N", "N", "N", "N", "N", "N", "N", "Al", "Al", "Al", "Al", "Al", "Al", "Al", "Al", "N", "N", "N", "N", "N", "N", "N", "N", "Al", "Al", "Al", "Al", "Al", "Al", "Al", "Al", "N", "N", "N", "N", "N", "N", "N", "N", "Gd", "Gd", "Gd", "Gd", "Gd", "Gd", "B", "B", "B", "B", "B", "B", "B", "B", "B", "B", "Gd", "Gd", "Gd", "Gd", "Gd", "B", "B", "B", "B", "B", "B", "B", "B", "B", "B", "Gd", "Gd", "Gd", "Gd", "Gd", "B", "B", "B", "B", "B", "B", "B", "B", "B", "B", "Gd", "Gd", "Gd", "Gd", "Gd"], "cartesian_positions_angstrom": [[-1.605, 11.843, -15.099], [-0.155, 6.905, -15.108], [-3.208, 8.037, -15.032], [-1.735, 3.167, -14.933], [1.538, 2.156, -14.921], [-1.607, 7.433, -14.176], [-4.825, 8.646, -14.16], [-3.01, 12.326, -14.067], [1.268, 6.437, -14.074], [-0.081, 2.674, -13.956], [-1.194, 4.867, -12.96], [2.285, 4.02, -12.895], [0.717, 9.183, -12.917], [-2.561, 9.541, -12.903], [-5.123, 11.31, -12.844], [-1.108, 7.451, -12.53], [-0.681, 11.366, -12.483], [0.608, 6.675, -12.399], [-2.367, 12.089, -12.353], [-0.09, 2.677, -12.21], [-1.477, 8.002, -10.402], [-0.051, 10.852, -10.367], [1.355, 2.658, -10.281], [-1.739, 13.319, -10.276], [-3.103, 10.893, -10.258], [-1.438, 2.726, -10.218], [1.604, 7.973, -10.214], [0.14, 5.431, -10.211], [-3.056, 9.014, -9.832], [0.063, 8.99, -9.779], [2.98, 3.572, -9.734], [1.42, 0.843, -9.743], [-1.494, 6.246, -9.678], [1.659, 6.247, -9.54], [-1.561, 11.634, -9.542], [0.001, 3.668, -9.52], [-3.089, 8.973, -7.848], [0.023, 8.983, -7.822], [1.506, 0.877, -7.776], [3.063, 3.58, -7.763], [-1.529, 6.279, -7.76], [-1.556, 11.645, -7.693], [-0.003, 3.606, -7.661], [1.582, 6.271, -7.668], [-1.537, 8.091, -7.235], [-4.624, 8.069, -7.206], [-3.141, 10.744, -7.204], [-3.095, 5.4, -7.186], [1.546, 2.661, -7.167], [4.621, 2.694, -7.176], [3.117, 5.352, -7.128], [0.006, 5.402, -7.121], [-4.642, 8.066, -5.286], [-3.118, 10.746, -5.282], [1.554, 8.086, -5.27], [-1.548, 8.082, -5.296], [3.108, 5.368, -5.235], [-0.002, 5.392, -5.234], [-0.009, 0.0, -5.265], [1.556, 2.676, -5.256], [-1.554, 11.645, -4.71], [1.549, 0.885, -4.684], [-0.001, 8.969, -4.692], [-3.101, 8.962, -4.691], [1.559, 6.288, -4.681], [-1.557, 6.293, -4.686], [3.101, 3.576, -4.672], [0.004, 3.586, -4.681], [-1.553, 11.656, -2.781], [1.553, 0.897, -2.781], [0.0, 8.966, -2.781], [-3.106, 8.966, -2.781], [1.553, 6.276, -2.781], [-1.553, 6.276, -2.781], [3.106, 3.586, -2.781], [0.0, 3.586, -2.781], [-4.659, 8.069, -2.193], [-3.106, 10.759, -2.193], [1.553, 8.069, -2.193], [-1.553, 8.069, -2.193], [3.106, 5.38, -2.193], [0.0, 5.38, -2.193], [0.0, 0.0, -2.193], [1.553, 2.69, -2.193], [-4.659, 8.069, -0.294], [-3.106, 10.759, -0.294], [1.553, 8.069, -0.294], [-1.553, 8.069, -0.294], [3.106, 5.38, -0.294], [0.0, 5.38, -0.294], [0.0, 0.0, -0.294], [1.553, 2.69, -0.294], [-1.553, 11.656, 0.294], [1.553, 0.897, 0.294], [0.0, 8.966, 0.294], [-3.106, 8.966, 0.294], [1.553, 6.276, 0.294], [-1.553, 6.276, 0.294], [3.106, 3.586, 0.294], [0.0, 3.586, 0.294], [-1.553, 11.656, 2.193], [1.553, 0.897, 2.193], [0.0, 8.966, 2.193], [-3.106, 8.966, 2.193], [1.553, 6.276, 2.193], [-1.553, 6.276, 2.193], [3.106, 3.586, 2.193], [0.0, 3.586, 2.193], [-4.659, 8.069, 2.781], [-3.106, 10.759, 2.781], [1.553, 8.069, 2.781], [-1.553, 8.069, 2.781], [3.106, 5.38, 2.781], [0.0, 5.38, 2.781], [0.0, 0.0, 2.781], [1.553, 2.69, 2.781], [-4.657, 8.07, 4.666], [-3.11, 10.758, 4.668], [1.56, 8.071, 4.67], [-1.547, 8.072, 4.668], [3.106, 5.379, 4.67], [0.006, 5.38, 4.67], [-0.006, -0.002, 4.669], [1.548, 2.688, 4.669], [-1.554, 11.649, 5.278], [1.546, 0.892, 5.28], [0.006, 8.967, 5.287], [-3.103, 8.962, 5.284], [1.557, 6.28, 5.289], [-1.546, 6.28, 5.286], [3.097, 3.586, 5.282], [-0.004, 3.588, 5.286], [-1.566, 11.649, 7.153], [1.526, 0.888, 7.16], [-3.101, 8.966, 7.16], [0.019, 8.975, 7.163], [-1.528, 6.286, 7.162], [3.081, 3.579, 7.164], [-0.005, 3.583, 7.168], [1.57, 6.281, 7.17], [4.628, 2.672, 7.765], [-3.121, 10.753, 7.772], [1.531, 2.676, 7.786], [-3.08, 5.397, 7.792], [-4.657, 8.075, 7.793], [-1.533, 8.081, 7.795], [0.019, 5.386, 7.792], [3.108, 5.372, 7.799], [4.562, 2.659, 9.637], [-3.183, 10.779, 9.636], [-3.012, 5.397, 9.65], [-1.504, 8.115, 9.652], [-4.678, 8.122, 9.654], [0.078, 5.356, 9.657], [1.49, 2.633, 9.672], [3.118, 5.331, 9.684], [-4.75, 11.598, 10.295], [3.038, 3.543, 10.33], [-1.591, 11.633, 10.344], [1.611, 6.318, 10.359], [-3.075, 8.977, 10.361], [-0.007, 3.602, 10.364], [-1.473, 6.306, 10.387], [0.06, 8.986, 10.39], [0.057, 7.108, 12.117], [-3.274, 7.37, 12.124], [-1.96, 10.345, 12.256], [-1.318, 4.157, 12.306], [-5.36, 10.862, 12.448], [2.067, 3.579, 12.495], [-0.168, 2.24, 13.763], [-3.228, 12.02, 13.754], [1.396, 5.912, 13.837], [-4.755, 8.344, 13.821], [-1.651, 7.092, 13.915], [1.421, 1.761, 14.579], [2.927, 5.416, 14.609], [-1.632, 11.525, 14.622], [-0.144, 6.518, 14.692], [-3.191, 7.694, 14.696], [-0.841, 9.055, 15.4], [-2.528, 5.171, 15.443], [-3.926, 10.149, 15.484], [0.573, 4.098, 15.515], [3.76, 3.095, 15.512], [-1.649, 11.461, 16.49], [-3.215, 7.673, 16.488], [2.956, 5.484, 16.532], [1.43, 1.752, 16.509], [-0.142, 6.547, 16.516], [-3.221, 11.978, 17.422], [-0.124, 10.904, 17.414], [1.417, 6.018, 17.456], [-0.136, 2.278, 17.44], [-1.678, 7.099, 17.426], [-5.54, 10.628, 18.366], [-2.443, 9.536, 18.34], [-0.924, 4.691, 18.385], [2.203, 3.626, 18.39], [0.638, 8.455, 18.351], [-3.216, 11.966, 19.302], [-0.129, 10.883, 19.292], [1.421, 6.04, 19.372], [-0.116, 2.294, 19.332], [-1.692, 7.101, 19.311], [1.446, 1.758, 20.227], [-1.678, 11.426, 20.238], [-0.157, 6.553, 20.303], [3.008, 5.524, 20.313], [-3.252, 7.635, 20.211], [3.798, 3.11, 21.228], [-4.006, 10.078, 21.229], [-2.483, 5.222, 21.266], [0.686, 4.175, 21.284], [-0.948, 8.977, 21.202]]}, "structure_relaxed_in_r2scan": {"lattice_angstrom": [[4.659, 2.69, 0.0], [-6.212, 10.759, 0.0], [-3.162, 0.71, 37.25]], "species": ["B", "B", "B", "B", "B", "B", "B", "B", "B", "B", "Gd", "Gd", "Gd", "Gd", "Gd", "B", "B", "B", "B", "B", "Al", "Al", "Al", "Al", "Al", "Al", "Al", "Al", "N", "N", "N", "N", "N", "N", "N", "N", "Al", "Al", "Al", "Al", "Al", "Al", "Al", "Al", "N", "N", "N", "N", "N", "N", "N", "N", "Al", "Al", "Al", "Al", "Al", "Al", "Al", "Al", "N", "N", "N", "N", "N", "N", "N", "N", "Al", "Al", "Al", "Al", "Al", "Al", "Al", "Al", "N", "N", "N", "N", "N", "N", "N", "N", "Al", "Al", "Al", "Al", "Al", "Al", "Al", "Al", "N", "N", "N", "N", "N", "N", "N", "N", "Al", "Al", "Al", "Al", "Al", "Al", "Al", "Al", "N", "N", "N", "N", "N", "N", "N", "N", "Al", "Al", "Al", "Al", "Al", "Al", "Al", "Al", "N", "N", "N", "N", "N", "N", "N", "N", "Al", "Al", "Al", "Al", "Al", "Al", "Al", "Al", "N", "N", "N", "N", "N", "N", "N", "N", "Al", "Al", "Al", "Al", "Al", "Al", "Al", "Al", "N", "N", "N", "N", "N", "N", "N", "N", "Gd", "Gd", "Gd", "Gd", "Gd", "Gd", "B", "B", "B", "B", "B", "B", "B", "B", "B", "B", "Gd", "Gd", "Gd", "Gd", "Gd", "B", "B", "B", "B", "B", "B", "B", "B", "B", "B", "Gd", "Gd", "Gd", "Gd", "Gd", "B", "B", "B", "B", "B", "B", "B", "B", "B", "B", "Gd", "Gd", "Gd", "Gd", "Gd"], "cartesian_positions_angstrom": [[-1.598, 11.836, -15.129], [-0.131, 6.909, -15.126], [-3.196, 8.029, -15.074], [-1.71, 3.156, -14.972], [1.534, 2.148, -14.959], [-1.565, 7.45, -14.184], [-4.841, 8.62, -14.178], [-2.986, 12.309, -14.092], [1.282, 6.413, -14.102], [-0.073, 2.647, -13.996], [-1.196, 4.848, -13.002], [2.291, 4.027, -12.919], [0.734, 9.123, -12.993], [-2.578, 9.491, -12.927], [-5.109, 11.294, -12.897], [-1.095, 7.416, -12.506], [-0.667, 11.343, -12.491], [0.638, 6.619, -12.407], [-2.383, 12.07, -12.371], [-0.089, 2.649, -12.24], [-1.474, 8.009, -10.379], [-0.047, 10.848, -10.366], [1.357, 2.644, -10.297], [-1.736, 13.341, -10.281], [-3.111, 10.878, -10.263], [-1.45, 2.731, -10.253], [1.617, 8.008, -10.227], [0.131, 5.414, -10.216], [-3.055, 9.004, -9.814], [0.063, 8.997, -9.756], [2.977, 3.575, -9.731], [1.427, 0.838, -9.725], [-1.482, 6.252, -9.653], [1.647, 6.266, -9.562], [-1.568, 11.642, -9.55], [-0.003, 3.646, -9.524], [-3.088, 8.974, -7.849], [0.024, 8.986, -7.822], [1.508, 0.875, -7.784], [3.059, 3.583, -7.781], [-1.524, 6.281, -7.756], [-1.558, 11.649, -7.709], [-0.005, 3.6, -7.675], [1.578, 6.276, -7.694], [-1.536, 8.094, -7.214], [-4.629, 8.075, -7.193], [-3.136, 10.747, -7.19], [-3.093, 5.4, -7.172], [1.545, 2.661, -7.16], [4.619, 2.696, -7.17], [3.11, 5.356, -7.126], [0.011, 5.397, -7.115], [-4.645, 8.069, -5.287], [-3.119, 10.749, -5.283], [1.554, 8.084, -5.271], [-1.549, 8.084, -5.295], [3.106, 5.368, -5.244], [0.0, 5.391, -5.238], [-0.012, 0.002, -5.272], [1.555, 2.676, -5.264], [-1.556, 11.649, -4.699], [1.546, 0.887, -4.677], [-0.0, 8.971, -4.683], [-3.102, 8.965, -4.682], [1.56, 6.288, -4.672], [-1.555, 6.292, -4.678], [3.099, 3.578, -4.666], [0.004, 3.586, -4.674], [-1.553, 11.656, -2.781], [1.553, 0.897, -2.781], [0.0, 8.966, -2.781], [-3.106, 8.966, -2.781], [1.553, 6.276, -2.781], [-1.553, 6.276, -2.781], [3.106, 3.586, -2.781], [0.0, 3.586, -2.781], [-4.659, 8.069, -2.193], [-3.106, 10.759, -2.193], [1.553, 8.069, -2.193], [-1.553, 8.069, -2.193], [3.106, 5.38, -2.193], [0.0, 5.38, -2.193], [0.0, 0.0, -2.193], [1.553, 2.69, -2.193], [-4.659, 8.069, -0.294], [-3.106, 10.759, -0.294], [1.553, 8.069, -0.294], [-1.553, 8.069, -0.294], [3.106, 5.38, -0.294], [0.0, 5.38, -0.294], [0.0, 0.0, -0.294], [1.553, 2.69, -0.294], [-1.553, 11.656, 0.294], [1.553, 0.897, 0.294], [0.0, 8.966, 0.294], [-3.106, 8.966, 0.294], [1.553, 6.276, 0.294], [-1.553, 6.276, 0.294], [3.106, 3.586, 0.294], [0.0, 3.586, 0.294], [-1.553, 11.656, 2.193], [1.553, 0.897, 2.193], [0.0, 8.966, 2.193], [-3.106, 8.966, 2.193], [1.553, 6.276, 2.193], [-1.553, 6.276, 2.193], [3.106, 3.586, 2.193], [0.0, 3.586, 2.193], [-4.659, 8.069, 2.781], [-3.106, 10.759, 2.781], [1.553, 8.069, 2.781], [-1.553, 8.069, 2.781], [3.106, 5.38, 2.781], [0.0, 5.38, 2.781], [0.0, 0.0, 2.781], [1.553, 2.69, 2.781], [-4.655, 8.068, 4.678], [-3.108, 10.756, 4.678], [1.561, 8.07, 4.681], [-1.546, 8.071, 4.679], [3.108, 5.38, 4.682], [0.008, 5.38, 4.682], [-0.004, -0.002, 4.68], [1.55, 2.689, 4.681], [-1.552, 11.649, 5.265], [1.55, 0.892, 5.267], [0.008, 8.966, 5.277], [-3.101, 8.961, 5.274], [1.559, 6.281, 5.28], [-1.544, 6.28, 5.275], [3.101, 3.587, 5.27], [-0.001, 3.59, 5.275], [-1.562, 11.649, 7.16], [1.534, 0.889, 7.167], [-3.098, 8.965, 7.173], [0.021, 8.972, 7.174], [-1.526, 6.283, 7.172], [3.089, 3.582, 7.173], [-0.0, 3.584, 7.18], [1.574, 6.28, 7.184], [4.637, 2.673, 7.739], [-3.115, 10.754, 7.751], [1.54, 2.676, 7.756], [-3.078, 5.395, 7.77], [-4.656, 8.074, 7.768], [-1.532, 8.077, 7.771], [0.02, 5.386, 7.771], [3.114, 5.373, 7.774], [4.574, 2.665, 9.634], [-3.173, 10.779, 9.643], [-3.022, 5.391, 9.661], [-1.507, 8.103, 9.66], [-4.681, 8.114, 9.657], [0.074, 5.365, 9.67], [1.503, 2.643, 9.666], [3.126, 5.343, 9.69], [-4.738, 11.609, 10.257], [3.052, 3.55, 10.28], [-1.588, 11.641, 10.303], [1.61, 6.311, 10.309], [-3.076, 8.973, 10.302], [0.005, 3.599, 10.312], [-1.482, 6.299, 10.348], [0.056, 8.981, 10.326], [0.043, 7.139, 12.192], [-3.292, 7.373, 12.152], [-2.006, 10.353, 12.316], [-1.313, 4.209, 12.368], [-5.396, 10.88, 12.47], [2.053, 3.59, 12.51], [-0.176, 2.251, 13.82], [-3.27, 12.013, 13.827], [1.401, 5.938, 13.914], [-4.793, 8.285, 13.908], [-1.68, 7.106, 13.984], [1.404, 1.76, 14.643], [2.925, 5.452, 14.681], [-1.67, 11.485, 14.694], [-0.15, 6.543, 14.747], [-3.229, 7.687, 14.743], [-0.888, 9.039, 15.471], [-2.52, 5.191, 15.509], [-3.964, 10.136, 15.538], [0.564, 4.118, 15.562], [3.74, 3.09, 15.53], [-1.677, 11.46, 16.558], [-3.242, 7.673, 16.548], [2.943, 5.487, 16.584], [1.414, 1.756, 16.561], [-0.156, 6.567, 16.57], [-3.234, 11.979, 17.475], [-0.147, 10.916, 17.477], [1.401, 6.026, 17.506], [-0.155, 2.286, 17.489], [-1.695, 7.11, 17.485], [-5.557, 10.649, 18.421], [-2.467, 9.53, 18.403], [-0.942, 4.694, 18.429], [2.186, 3.627, 18.435], [0.622, 8.466, 18.392], [-3.231, 11.966, 19.369], [-0.155, 10.892, 19.36], [1.402, 6.048, 19.428], [-0.143, 2.294, 19.385], [-1.707, 7.106, 19.37], [1.425, 1.762, 20.289], [-1.698, 11.431, 20.294], [-0.172, 6.558, 20.34], [2.986, 5.534, 20.348], [-3.266, 7.643, 20.281], [3.778, 3.123, 21.294], [-4.023, 10.086, 21.293], [-2.501, 5.218, 21.326], [0.66, 4.184, 21.34], [-0.959, 8.979, 21.272]]}}, {"contact_face": "(10-10)", "contact_strains_percent": [6.6, -4.0], "area_angstrom2": 66.8, "formula": "Al72B46Gd25N72", "electron_barrier_eV": 2.37, "hole_barrier_eV": 3.24, "interface_energy_J_per_m2": 1.65, "rough_electron_barrier_at_the_opposite_face_eV": 2.62, "k_mesh": [4, 4, 1], "largest_force_eV_per_angstrom": 0.063, "relaxation_settled": true, "thickest_mixed_layer_angstrom": 0.0, "contact_atoms": 71, "contact_atoms_over_3.6_angstrom_from_the_semiconductors": 54, "structure_from_the_learned_potential": {"lattice_angstrom": [[6.212, 5.38, 0.0], [-6.212, 5.38, 0.0], [-0.676, -1.392, 37.049]], "species": ["B", "B", "B", "B", "B", "B", "B", "B", "B", "B", "Gd", "Gd", "Gd", "Gd", "Gd", "B", "B", "B", "B", "Al", "Al", "Al", "Al", "Al", "Al", "Al", "Al", "N", "N", "N", "N", "N", "N", "N", "N", "Al", "Al", "Al", "Al", "Al", "Al", "Al", "Al", "N", "N", "N", "N", "N", "N", "N", "N", "Al", "Al", "Al", "Al", "Al", "Al", "Al", "Al", "N", "N", "N", "N", "N", "N", "N", "N", "Al", "Al", "Al", "Al", "Al", "Al", "Al", "Al", "N", "N", "N", "N", "N", "N", "N", "N", "Al", "Al", "Al", "Al", "Al", "Al", "Al", "Al", "N", "N", "N", "N", "N", "N", "N", "N", "Al", "Al", "Al", "Al", "Al", "Al", "Al", "Al", "N", "N", "N", "N", "N", "N", "N", "N", "Al", "Al", "Al", "Al", "Al", "Al", "Al", "Al", "N", "N", "N", "N", "N", "N", "N", "N", "Al", "Al", "Al", "Al", "Al", "Al", "Al", "Al", "N", "N", "N", "N", "N", "N", "N", "N", "Al", "Al", "Al", "Al", "Al", "Al", "Al", "Al", "N", "N", "N", "N", "N", "N", "N", "N", "B", "Gd", "Gd", "Gd", "Gd", "Gd", "B", "B", "B", "B", "B", "B", "B", "B", "B", "B", "B", "Gd", "Gd", "Gd", "Gd", "Gd", "B", "B", "B", "B", "B", "B", "B", "B", "B", "B", "Gd", "Gd", "Gd", "Gd", "Gd", "B", "B", "B", "B", "B", "B", "B", "B", "B", "B", "Gd", "Gd", "Gd", "Gd", "Gd"], "cartesian_positions_angstrom": [[0.995, 9.386, -15.031], [-1.493, 2.883, -15.02], [-0.232, 6.16, -14.992], [3.517, 5.13, -15.006], [-3.946, 7.24, -14.944], [4.133, 6.694, -14.201], [0.376, 7.822, -14.078], [-0.846, 4.512, -14.015], [-4.634, 5.494, -14.004], [2.852, 3.441, -13.946], [0.448, 2.338, -12.994], [-0.982, 9.951, -12.986], [1.554, 5.624, -12.951], [-3.196, 3.431, -12.937], [-2.062, 6.685, -12.895], [0.612, 7.967, -12.436], [-0.824, 4.47, -12.322], [-4.769, 5.32, -12.256], [2.884, 3.518, -12.121], [1.405, 8.01, -10.378], [-0.122, 5.285, -10.366], [-3.24, 5.366, -10.323], [-1.491, 2.763, -10.294], [3.13, 5.242, -10.276], [-6.045, 5.438, -10.248], [-1.605, 8.154, -10.212], [1.712, 2.766, -10.144], [4.691, 6.275, -9.828], [1.521, 6.19, -9.823], [-3.164, 3.526, -9.807], [-1.629, 6.293, -9.766], [-0.023, 9.014, -9.651], [0.056, 3.553, -9.618], [-4.615, 6.364, -9.532], [3.167, 3.616, -9.409], [1.544, 6.257, -7.825], [-3.123, 3.568, -7.818], [4.663, 6.278, -7.798], [-1.571, 6.276, -7.79], [-0.009, 8.972, -7.743], [0.018, 3.579, -7.727], [-4.65, 6.298, -7.669], [3.123, 3.598, -7.584], [1.55, 8.052, -7.229], [-1.563, 2.686, -7.226], [-0.008, 5.388, -7.214], [-3.096, 5.349, -7.191], [6.197, 5.388, -7.175], [3.108, 5.429, -7.17], [-1.528, 8.042, -7.134], [1.55, 2.7, -7.09], [-3.098, 5.364, -5.27], [-1.537, 8.055, -5.241], [-1.559, 2.689, -5.288], [-0.002, 5.386, -5.284], [1.555, 8.063, -5.294], [-0.006, -0.0, -5.261], [1.547, 2.693, -5.216], [3.106, 5.408, -5.258], [-4.654, 6.265, -4.688], [3.116, 3.599, -4.692], [-3.109, 3.574, -4.696], [-1.555, 6.264, -4.682], [0.011, 8.965, -4.689], [4.662, 6.286, -4.684], [-0.016, 3.594, -4.69], [1.544, 6.279, -4.69], [-4.659, 6.276, -2.781], [3.106, 3.586, -2.781], [-3.106, 3.586, -2.781], [-1.553, 6.276, -2.781], [0.0, 8.966, -2.781], [4.659, 6.276, -2.781], [0.0, 3.586, -2.781], [1.553, 6.276, -2.781], [-3.106, 5.38, -2.193], [-1.553, 8.069, -2.193], [-1.553, 2.69, -2.193], [0.0, 5.38, -2.193], [1.553, 8.069, -2.193], [0.0, 0.0, -2.193], [1.553, 2.69, -2.193], [3.106, 5.38, -2.193], [-3.106, 5.38, -0.294], [-1.553, 8.069, -0.294], [-1.553, 2.69, -0.294], [0.0, 5.38, -0.294], [1.553, 8.069, -0.294], [0.0, 0.0, -0.294], [1.553, 2.69, -0.294], [3.106, 5.38, -0.294], [-4.659, 6.276, 0.294], [3.106, 3.586, 0.294], [-3.106, 3.586, 0.294], [-1.553, 6.276, 0.294], [0.0, 8.966, 0.294], [4.659, 6.276, 0.294], [0.0, 3.586, 0.294], [1.553, 6.276, 0.294], [-4.659, 6.276, 2.193], [3.106, 3.586, 2.193], [-3.106, 3.586, 2.193], [-1.553, 6.276, 2.193], [0.0, 8.966, 2.193], [4.659, 6.276, 2.193], [0.0, 3.586, 2.193], [1.553, 6.276, 2.193], [-3.106, 5.38, 2.781], [-1.553, 8.069, 2.781], [-1.553, 2.69, 2.781], [0.0, 5.38, 2.781], [1.553, 8.069, 2.781], [0.0, 0.0, 2.781], [1.553, 2.69, 2.781], [3.106, 5.38, 2.781], [-3.104, 5.376, 4.671], [-1.555, 8.068, 4.673], [-1.549, 2.687, 4.676], [0.006, 5.378, 4.672], [1.556, 8.066, 4.67], [-0.002, 0.002, 4.67], [1.55, 2.694, 4.666], [3.11, 5.384, 4.672], [-4.66, 6.281, 5.272], [3.098, 3.591, 5.277], [-3.104, 3.58, 5.28], [-1.549, 6.27, 5.275], [0.002, 8.966, 5.27], [4.66, 6.275, 5.301], [0.002, 3.587, 5.293], [1.558, 6.273, 5.289], [-4.666, 6.279, 7.144], [0.001, 8.962, 7.145], [3.09, 3.604, 7.155], [-1.546, 6.266, 7.153], [-3.101, 3.57, 7.161], [-0.001, 3.596, 7.181], [1.569, 6.268, 7.177], [4.664, 6.28, 7.198], [-1.573, 8.072, 7.716], [-3.121, 5.374, 7.74], [1.549, 8.064, 7.774], [-6.193, 5.368, 7.786], [-1.54, 2.701, 7.808], [1.55, 2.684, 7.809], [0.015, 5.388, 7.803], [3.116, 5.374, 7.828], [-1.611, 8.039, 9.56], [-3.115, 5.342, 9.585], [-0.027, 10.67, 9.654], [1.521, 8.077, 9.645], [1.548, 2.717, 9.677], [-1.535, 2.704, 9.705], [0.043, 5.454, 9.694], [3.16, 5.4, 9.746], [-1.594, 6.283, 10.227], [4.727, 6.292, 10.298], [-0.078, 8.895, 10.299], [-4.655, 6.268, 10.328], [-3.116, 3.581, 10.323], [1.612, 6.294, 10.401], [3.096, 3.575, 10.413], [0.016, 3.652, 10.426], [-4.326, 6.186, 11.757], [-1.807, 4.889, 12.123], [1.561, 4.189, 12.259], [-1.37, 8.416, 12.335], [2.239, 7.597, 12.403], [-0.595, 1.054, 12.438], [-4.428, 4.996, 12.931], [-4.274, 6.782, 13.274], [-0.256, 6.35, 13.663], [3.499, 5.366, 13.72], [0.746, 9.444, 13.759], [-1.554, 3.033, 13.757], [0.295, 7.923, 14.51], [-0.864, 4.744, 14.567], [4.107, 6.941, 14.594], [-4.837, 5.694, 14.552], [2.998, 3.961, 14.595], [-3.386, 3.7, 15.386], [-2.219, 6.897, 15.289], [0.422, 2.615, 15.348], [5.266, 4.746, 15.496], [1.582, 5.861, 15.426], [4.064, 6.948, 16.424], [-0.887, 4.759, 16.375], [-4.665, 5.797, 16.365], [0.306, 7.952, 16.406], [2.848, 3.702, 16.358], [-1.522, 3.148, 17.351], [-0.292, 6.38, 17.343], [2.207, 2.075, 17.319], [0.953, 9.602, 17.365], [3.454, 5.327, 17.389], [-2.764, 5.298, 18.261], [-1.54, 8.512, 18.279], [0.948, 4.222, 18.27], [-0.28, 1.012, 18.281], [2.196, 7.461, 18.284], [-1.524, 3.159, 19.228], [-0.296, 6.375, 19.213], [2.205, 2.075, 19.207], [0.966, 9.61, 19.218], [3.437, 5.304, 19.218], [-0.919, 4.758, 20.2], [0.332, 7.99, 20.178], [2.813, 3.69, 20.178], [-4.619, 5.841, 20.206], [4.067, 6.918, 20.184], [-2.168, 6.913, 21.148], [5.312, 4.757, 21.122], [1.566, 5.841, 21.136], [0.341, 2.61, 21.153], [-3.404, 3.679, 21.164]]}, "structure_relaxed_in_r2scan": {"lattice_angstrom": [[6.212, 5.38, 0.0], [-6.212, 5.38, 0.0], [-0.716, -1.435, 37.193]], "species": ["B", "B", "B", "B", "B", "B", "B", "B", "B", "B", "Gd", "Gd", "Gd", "Gd", "Gd", "B", "B", "B", "B", "Al", "Al", "Al", "Al", "Al", "Al", "Al", "Al", "N", "N", "N", "N", "N", "N", "N", "N", "Al", "Al", "Al", "Al", "Al", "Al", "Al", "Al", "N", "N", "N", "N", "N", "N", "N", "N", "Al", "Al", "Al", "Al", "Al", "Al", "Al", "Al", "N", "N", "N", "N", "N", "N", "N", "N", "Al", "Al", "Al", "Al", "Al", "Al", "Al", "Al", "N", "N", "N", "N", "N", "N", "N", "N", "Al", "Al", "Al", "Al", "Al", "Al", "Al", "Al", "N", "N", "N", "N", "N", "N", "N", "N", "Al", "Al", "Al", "Al", "Al", "Al", "Al", "Al", "N", "N", "N", "N", "N", "N", "N", "N", "Al", "Al", "Al", "Al", "Al", "Al", "Al", "Al", "N", "N", "N", "N", "N", "N", "N", "N", "Al", "Al", "Al", "Al", "Al", "Al", "Al", "Al", "N", "N", "N", "N", "N", "N", "N", "N", "Al", "Al", "Al", "Al", "Al", "Al", "Al", "Al", "N", "N", "N", "N", "N", "N", "N", "N", "B", "Gd", "Gd", "Gd", "Gd", "Gd", "B", "B", "B", "B", "B", "B", "B", "B", "B", "B", "B", "Gd", "Gd", "Gd", "Gd", "Gd", "B", "B", "B", "B", "B", "B", "B", "B", "B", "B", "Gd", "Gd", "Gd", "Gd", "Gd", "B", "B", "B", "B", "B", "B", "B", "B", "B", "B", "Gd", "Gd", "Gd", "Gd", "Gd"], "cartesian_positions_angstrom": [[0.981, 9.452, -15.05], [-1.49, 2.926, -15.089], [-0.217, 6.232, -15.003], [3.543, 5.244, -15.088], [-3.956, 7.296, -14.957], [4.162, 6.762, -14.281], [0.391, 7.908, -14.107], [-0.796, 4.648, -14.035], [-4.628, 5.54, -14.029], [2.84, 3.45, -13.951], [0.45, 2.38, -13.009], [-1.032, 10.042, -13.006], [1.554, 5.715, -12.946], [-3.122, 3.487, -12.933], [-2.058, 6.761, -12.923], [0.684, 8.114, -12.47], [-0.756, 4.57, -12.363], [-4.801, 5.284, -12.281], [2.851, 3.564, -12.136], [1.414, 8.026, -10.386], [-0.113, 5.281, -10.368], [-3.223, 5.378, -10.324], [-1.499, 2.731, -10.28], [3.13, 5.245, -10.286], [-6.06, 5.442, -10.26], [-1.602, 8.17, -10.223], [1.713, 2.775, -10.171], [4.683, 6.268, -9.774], [1.521, 6.203, -9.816], [-3.152, 3.537, -9.798], [-1.613, 6.302, -9.758], [-0.013, 9.017, -9.639], [0.048, 3.543, -9.616], [-4.617, 6.362, -9.544], [3.162, 3.618, -9.403], [1.545, 6.253, -7.846], [-3.123, 3.566, -7.832], [4.661, 6.268, -7.805], [-1.57, 6.278, -7.806], [-0.007, 8.972, -7.752], [0.018, 3.571, -7.739], [-4.65, 6.296, -7.69], [3.119, 3.593, -7.595], [1.552, 8.049, -7.219], [-1.566, 2.684, -7.212], [-0.008, 5.384, -7.209], [-3.096, 5.35, -7.185], [6.202, 5.385, -7.161], [3.102, 5.422, -7.155], [-1.528, 8.043, -7.127], [1.548, 2.695, -7.084], [-3.098, 5.362, -5.277], [-1.538, 8.054, -5.246], [-1.561, 2.686, -5.292], [-0.003, 5.384, -5.291], [1.555, 8.06, -5.299], [-0.007, -0.001, -5.263], [1.546, 2.689, -5.22], [3.104, 5.405, -5.262], [-4.654, 6.264, -4.677], [3.115, 3.596, -4.68], [-3.11, 3.574, -4.689], [-1.555, 6.263, -4.675], [0.01, 8.963, -4.681], [4.661, 6.283, -4.675], [-0.014, 3.592, -4.682], [1.543, 6.278, -4.681], [-4.659, 6.276, -2.781], [3.106, 3.586, -2.781], [-3.106, 3.586, -2.781], [-1.553, 6.276, -2.781], [0.0, 8.966, -2.781], [4.659, 6.276, -2.781], [0.0, 3.586, -2.781], [1.553, 6.276, -2.781], [-3.106, 5.38, -2.193], [-1.553, 8.069, -2.193], [-1.553, 2.69, -2.193], [0.0, 5.38, -2.193], [1.553, 8.069, -2.193], [0.0, 0.0, -2.193], [1.553, 2.69, -2.193], [3.106, 5.38, -2.193], [-3.106, 5.38, -0.294], [-1.553, 8.069, -0.294], [-1.553, 2.69, -0.294], [0.0, 5.38, -0.294], [1.553, 8.069, -0.294], [0.0, 0.0, -0.294], [1.553, 2.69, -0.294], [3.106, 5.38, -0.294], [-4.659, 6.276, 0.294], [3.106, 3.586, 0.294], [-3.106, 3.586, 0.294], [-1.553, 6.276, 0.294], [0.0, 8.966, 0.294], [4.659, 6.276, 0.294], [0.0, 3.586, 0.294], [1.553, 6.276, 0.294], [-4.659, 6.276, 2.193], [3.106, 3.586, 2.193], [-3.106, 3.586, 2.193], [-1.553, 6.276, 2.193], [0.0, 8.966, 2.193], [4.659, 6.276, 2.193], [0.0, 3.586, 2.193], [1.553, 6.276, 2.193], [-3.106, 5.38, 2.781], [-1.553, 8.069, 2.781], [-1.553, 2.69, 2.781], [0.0, 5.38, 2.781], [1.553, 8.069, 2.781], [0.0, 0.0, 2.781], [1.553, 2.69, 2.781], [3.106, 5.38, 2.781], [-3.102, 5.374, 4.68], [-1.554, 8.066, 4.684], [-1.547, 2.684, 4.687], [0.007, 5.376, 4.681], [1.558, 8.065, 4.681], [-0.001, 0.0, 4.678], [1.552, 2.692, 4.673], [3.112, 5.382, 4.681], [-4.658, 6.279, 5.263], [3.099, 3.588, 5.268], [-3.1, 3.58, 5.271], [-1.547, 6.268, 5.268], [0.004, 8.966, 5.261], [4.664, 6.272, 5.293], [0.006, 3.584, 5.283], [1.561, 6.271, 5.277], [-4.659, 6.276, 7.151], [0.006, 8.963, 7.153], [3.093, 3.599, 7.163], [-1.543, 6.262, 7.166], [-3.095, 3.571, 7.171], [0.004, 3.591, 7.188], [1.574, 6.264, 7.181], [4.67, 6.275, 7.211], [-1.568, 8.071, 7.696], [-3.116, 5.373, 7.733], [1.554, 8.062, 7.74], [-6.184, 5.368, 7.775], [-1.536, 2.697, 7.782], [1.554, 2.679, 7.794], [0.019, 5.384, 7.775], [3.119, 5.369, 7.802], [-1.604, 8.039, 9.556], [-3.106, 5.34, 9.606], [-0.014, 10.675, 9.67], [1.533, 8.071, 9.628], [1.542, 2.712, 9.687], [-1.533, 2.695, 9.705], [0.05, 5.447, 9.69], [3.153, 5.395, 9.75], [-1.583, 6.284, 10.194], [4.723, 6.284, 10.255], [-0.06, 8.892, 10.253], [-4.642, 6.263, 10.33], [-3.108, 3.569, 10.274], [1.61, 6.3, 10.34], [3.101, 3.569, 10.365], [0.013, 3.651, 10.378], [-4.294, 6.205, 11.778], [-1.707, 4.847, 12.145], [1.631, 4.079, 12.342], [-1.324, 8.371, 12.335], [2.237, 7.625, 12.413], [-0.644, 1.016, 12.49], [-4.366, 5.01, 12.98], [-4.392, 6.802, 13.295], [-0.344, 6.375, 13.752], [3.459, 5.388, 13.799], [0.69, 9.484, 13.758], [-1.576, 3.048, 13.828], [0.24, 7.968, 14.585], [-0.91, 4.801, 14.645], [4.081, 6.967, 14.662], [-4.878, 5.719, 14.568], [2.927, 3.997, 14.701], [-3.441, 3.71, 15.444], [-2.339, 6.944, 15.299], [0.4, 2.648, 15.411], [5.249, 4.783, 15.546], [1.54, 5.924, 15.48], [4.035, 6.973, 16.49], [-0.934, 4.81, 16.42], [-4.691, 5.82, 16.424], [0.304, 8.001, 16.468], [2.827, 3.776, 16.456], [-1.556, 3.171, 17.426], [-0.326, 6.415, 17.412], [2.16, 2.082, 17.398], [0.928, 9.629, 17.428], [3.414, 5.333, 17.465], [-2.768, 5.342, 18.333], [-1.58, 8.542, 18.349], [0.907, 4.243, 18.331], [-0.324, 1.031, 18.348], [2.176, 7.483, 18.357], [-1.551, 3.185, 19.311], [-0.334, 6.408, 19.29], [2.158, 2.087, 19.302], [0.93, 9.633, 19.287], [3.408, 5.326, 19.304], [-0.953, 4.784, 20.279], [0.299, 8.016, 20.256], [2.77, 3.724, 20.267], [-4.648, 5.869, 20.287], [4.023, 6.94, 20.273], [-2.204, 6.936, 21.263], [5.322, 4.787, 21.229], [1.524, 5.881, 21.224], [0.32, 2.644, 21.26], [-3.426, 3.708, 21.258]]}}], "notes_on_the_results": {"notes": ["the search could add or remove atoms at the chemical potentials given, as if from a reservoir, and the interface energy includes what that gained; had the two crystals been their only source, with pure elements left over, the same cells would give 1.88 J/m², or less if those elements reacted in turn"]}, "run_times": ["structure search with the learned potential PET-MAD, 4 runs (84 to 215 atoms): 569 to 1,172 s each on 16 vCPUs (AMD EPYC, Intel Xeon).", "r²SCAN relaxation in our DFT code, 2 runs (215 atoms): 1,484 to 2,089 s each on 16 vCPUs (Intel Xeon).", "r²SCAN single point in our DFT code, 2 runs (215 atoms): 745 to 1,212 s each on 16 vCPUs (Intel Xeon)."]}